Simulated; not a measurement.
{"formula": "Fe2Ni5", "space_group": "C2/c", "property": "electric field gradients and quadrupole couplings", "method": {"name": "r²SCAN", "program": "our DFT code", "known_error": "In our tests on 74 crystals, none a known magnet or with a U, 83 quadrupole couplings lay typically 10% from the measured ones, but small ones can be far off, and in four salts with nearly degenerate d orbitals Fe's Mössbauer splittings were mostly 1.6 to 3 times too large."}, "notes": ["The gradients are for atoms at rest. Vzz is the tensor's principal value of largest size. A coupling is the size of eQVzz/h, for the isotope's tabulated quadrupole moment Q (Stone, IAEA, INDC(NDS)-0833, 2021). A site's number counts its element's sites in the structure's order.", "The gradients are those of the magnetic state, whose order, uneven filling of the orbitals or slight distortion can give a site a gradient or an asymmetry that the structure's symmetry forbids. Where it makes a site's atoms differ, the largest is given. An NQR line leaves out the hyperfine field of that order, which would split it.", "The remaining notes are on the crystal's structure and ground state.", "r²SCAN puts the magnetic metals Cr, Fe and Co too low in energy beside many of their compounds, so one that has been made can seem unstable, most of all where that element is among its competing phases.", "r²SCAN can give a metal moments that are too large, or that the real one lacks, and can choose the wrong order."], "caution": "Some of these results are doubtful; see the notes after them.", "values": {"sites": {"Fe": {"Vzz_1e21_V_per_m2": 0.81, "asymmetry": 0.95}, "Ni1": {"Vzz_1e21_V_per_m2": 1.63, "asymmetry": 0.47, "Vzz_axis": "towards a neighbouring Ni", "isotope": "61Ni", "quadrupole_coupling_size_MHz": 6.38, "highest_NQR_line_MHz": 3.31}, "Ni2": {"Vzz_1e21_V_per_m2": -0.98, "asymmetry": 0.16, "Vzz_axis": "at 14° to its shortest bond (to Fe)", "isotope": "61Ni", "quadrupole_coupling_size_MHz": 3.84, "highest_NQR_line_MHz": 1.93}, "Ni3": {"Vzz_1e21_V_per_m2": 0.91, "asymmetry": 0.64, "Vzz_axis": "at 63° to its shortest bond (to Fe)", "isotope": "61Ni", "quadrupole_coupling_size_MHz": 3.55, "highest_NQR_line_MHz": 1.9}}}, "structure": {"cell": {"a": 11.104, "b": 4.288, "c": 6.444, "beta": 93.59}, "sites": [["Fe", "8f", 0.0763, 0.1754, 0.1067], ["Ni", "4e", 0, 0.6737, 0.25], ["Ni", "8f", 0.1418, 0.3278, 0.4652], ["Ni", "8f", 0.2137, 0.1703, 0.8203]], "relaxed_in": "r²SCAN", "starting_structure": "a calculated one from the Alexandria database"}, "ground_state": {"method": "r²SCAN", "program": "our DFT code", "energy_above_hull_meV_per_atom": 74, "magnetic_order": "ferromagnetic"}, "notes_on_the_results": {"notes": ["By Löwdin's projections, Ni1's d orbitals hold 8.81 electrons, and dxy + dx²−y² − (dxz + dyz)/2 − dz² is +0.05, with z along the axis of Vzz; Ni2's d orbitals hold 8.81 electrons, and dxy + dx²−y² − (dxz + dyz)/2 − dz² is −0.03, with z along the axis of Vzz; Ni3's d orbitals hold 8.82 electrons, and dxy + dx²−y² − (dxz + dyz)/2 − dz² is +0.02, with z along the axis of Vzz. These counts move charge from anions to cations, so they compare only between sites with like neighbours, and to about 0.03 electron. A positive imbalance makes Vzz more positive, but uneven p orbitals, which aren't counted, often outweigh it.", "The gradient at Ni1, Ni2 and Ni3 is less sure than the known error says. In our repeats of gradients over 0.3 × 10²¹ V/m² that passed our other checks, our DFT code's and VASP's sizes differed by over a quarter at 17 of 48 sites of Ni and 12 of 44 of Ir, against 4% of all others.", "At Fe, a coarser mesh of k-points may change the gradient by up to a quarter, or by 0.04 × 10²¹ V/m² where it is small.", "Where the asymmetry is near 1, Vzz's sign and axis say little."]}, "run_times": {"this_property": ["Our DFT code, r²SCAN single point with electric field gradients, 2 runs (14 atoms, spin-polarised): 66 s (600 k-points) and 2.8 min (1,296 k-points) on 16 vCPUs (AMD EPYC).", "Our DFT code, r²SCAN single point (14 atoms, 600 k-points, spin-polarised): 87 s on 16 vCPUs (AMD EPYC).", "Together these used 85 vCPU-minutes."]}}